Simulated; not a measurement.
{"material": "amorphous SiO₂/largely crystalline HfO₂ with an oxide layer of 75% P and 25% La", "family": "dipole layers between amorphous silica and largely crystalline hafnia", "design": {"dopant": "La", "codopant": "P", "share": 75}, "added_cations_1e14_per_cm2": {"La": 1.81, "P": 5.44}, "method": "Learned potentials made this structure. NEP89 quenched the two films, and PET-MAD relaxed them, and then, with every mass set to 25 u, melted the middle of the stack at 5000 K, held it at 3200 K for 4.5 ps, cooled it to 1400 K in 9 ps and then to 100 K, and relaxed it. r²SCAN at 500 eV (PAW, Γ point, dipole correction) then relaxed it for up to 12 steps, towards 0.12 eV/Å. Atoms tagged 0 stayed where the potentials put them, and those tagged 2 moved as one body. The undoped stacks' and crystalline oxides' values were calculated beforehand in the DFT code, with the same PAW files. A threshold shift is the vacuum step of a blank, which is the same stack with a layer of HfO₂, less this stack's. In trials with P alone, no chain of bonds joined the silica to the hafnia in 3 of 16 cells. The shift of such a cell is that of two separate faces with the oxide between them, and not of a bonded gate stack.", "check_against_measurements": "This method missed its check: for six elements, differences between mean shifts were 0.32 V off, where 0.25 was allowed and predicting no change gives 0.44. That supports a large change's direction, and not its size. The other quantities are unchecked. No measured shift was compared for P.", "limits": "There is no silicon channel, gate metal or fixed charge, and the layer was put at the interface by hand. The potentials have no explicit long-range electrostatics. PET-MAD's energies favour large dipoles more than r²SCAN's do, so it probably exaggerates differences between layers. The slab's free faces can set its gap. The melt's height is fixed by an assumed volume for each oxide, which the added thickness mostly repeats.", "note": "This is one small glass. Its step scatters from glass to glass by 0.6 to 1.2 V, depending on the layer, so only the mean of many is a prediction. A state's shares are as the DFT code divides it among the atoms, and another division would give other shares.", "zero_of_the_shifts": "The blank only adds HfO₂ to HfO₂, which should shift nothing, yet its vacuum step lies 0.26 ± 0.05 V from that of the stack with no layer, for an unknown cause. So the zero of these shifts is unsure by about that much, and those from the blank were mostly more negative than the measured ones.", "threshold_shift_of_all_cells_V": {"mean": -0.51, "standard_error": 0.103, "cells": 127, "mean_from_the_stack_with_no_layer": -0.246}, "r2SCAN": {"vacuum_step_hafnia_less_silica_eV": -1.112, "slab_gap_eV": 4.242, "highest_filled_state_shares": {"Si": 0.0, "O": 0.94, "Hf": 0.05, "P": 0.01, "La": 0.0}, "lowest_empty_state_shares": {"Si": 0.0, "O": 0.41, "Hf": 0.59, "P": 0.0, "La": 0.0}, "threshold_shift_V": -0.129, "largest_force_left_eV_per_angstrom": 0.119, "dopants": {"La": {"effective_coordination_number": 4.58, "oxygen_bond_angstrom": 2.376, "share_of_its_oxygens_on_Si": 0.2, "share_of_its_oxygens_on_Hf": 0.3}, "P": {"effective_coordination_number": 3.94, "oxygen_bond_angstrom": 1.536, "share_of_its_oxygens_on_Si": 0.25, "share_of_its_oxygens_on_Hf": 0.5}}, "Si_O_Si_bridges": 45, "oxygens_on_one_Si": 7, "O_O_bonds": 0}, "structure_from_the_learned_potentials": {"cell_angstrom": [10.5, 10.5, 30.0], "elements": "Si Si O O O O Si Si O Si Si Si O O Si O O O O O Si Si Si O Si Si O O Si Si O Si O O O O O Si Si O O O O O O O O O O O Si O Si O O O Si O O O Si O O O O O O O O Si Si O O O O O Hf Hf Hf O O O Hf O O O O O Hf O Hf O Hf O O O O Hf O O Hf O Hf Hf Hf O O Hf Hf O Hf O O O O O Hf O O O O O Hf Hf Hf O Hf O Hf O O O O O O Hf O O O O O Hf O Hf P O La O O P O O O O P O O O O P P O La O O O O O O P", "tags": "11101110100010000010101010011111000100001110011001001010010111100110010111211111121212222121212112221222111211222212111221212112221111222222112111111111111111111111111111", "positions_angstrom": [[1.485, 1.719, 11.134], [8.065, 1.068, 9.135], [1.838, 5.68, 9.49], [2.651, 1.291, 7.162], [3.793, 8.072, 13.811], [7.408, 9.454, 12.102], [2.878, 8.068, 12.513], [8.625, 1.405, 6.053], [7.456, 6.524, 12.686], [2.862, 2.906, 7.092], [1.826, 6.92, 8.445], [10.411, 3.842, 6.003], [2.598, 6.495, 12.134], [6.499, 3.457, 7.326], [7.624, 4.631, 7.37], [4.256, 3.054, 6.171], [7.015, 5.874, 6.546], [8.949, 10.359, 5.63], [5.832, 7.35, 11.256], [7.37, 8.236, 5.504], [8.532, 0.106, 11.889], [3.783, 0.12, 7.2], [2.457, 4.23, 9.81], [3.461, 9.398, 6.168], [7.514, 7.871, 11.593], [7.291, 8.768, 8.711], [8.755, 1.414, 7.696], [9.595, 3.347, 13.889], [9.277, 2.712, 12.381], [7.631, 3.956, 10.22], [8.138, 1.547, 12.552], [3.36, 5.12, 12.401], [2.096, 7.242, 5.299], [6.136, 8.044, 7.82], [7.091, 1.838, 5.566], [2.538, 4.175, 13.44], [9.135, 4.276, 6.916], [0.604, 6.722, 5.787], [6.324, 7.329, 6.357], [3.176, 3.6, 8.551], [2.614, 1.779, 12.324], [9.427, 7.787, 11.873], [7.373, 2.424, 9.724], [7.843, 4.937, 8.934], [9.776, 2.42, 5.421], [7.82, 7.977, 9.994], [1.669, 8.362, 9.225], [1.421, 3.504, 6.586], [3.222, 7.095, 7.622], [8.865, 3.844, 11.31], [3.409, 7.758, 6.144], [8.639, 8.682, 7.751], [6.108, 5.918, 11.944], [4.869, 7.239, 5.635], [3.312, 8.953, 11.196], [10.0, 7.893, 5.522], [8.78, 8.806, 6.103], [1.768, 0.386, 10.257], [7.026, 10.352, 8.958], [6.404, 4.592, 11.066], [2.491, 2.57, 13.725], [4.89, 5.422, 12.968], [1.417, 3.082, 10.259], [5.224, 0.85, 6.975], [3.758, 9.966, 8.661], [0.093, 1.9, 11.936], [3.547, 4.369, 10.996], [0.204, 5.249, 5.166], [0.657, 6.54, 7.404], [2.65, 9.543, 9.825], [5.748, 2.313, 6.454], [8.983, 0.453, 10.351], [1.398, 6.119, 21.172], [3.8, 5.636, 20.57], [7.985, 2.605, 24.829], [7.61, 7.962, 18.944], [5.816, 9.479, 19.566], [5.394, 4.419, 20.527], [2.748, 7.683, 20.483], [2.03, 1.083, 19.094], [2.499, 8.817, 18.569], [2.735, 6.109, 24.822], [8.725, 8.247, 20.808], [10.426, 2.608, 24.772], [7.329, 0.258, 18.884], [7.987, 6.103, 24.824], [2.728, 9.608, 24.826], [10.38, 7.86, 22.815], [9.131, 7.857, 24.401], [10.014, 1.319, 18.722], [6.544, 9.604, 23.301], [0.357, 9.828, 17.267], [9.132, 0.854, 24.403], [9.307, 6.27, 20.797], [7.657, 4.351, 23.012], [1.583, 2.522, 21.295], [4.656, 0.448, 19.933], [3.878, 0.856, 24.402], [5.13, 0.855, 22.817], [7.66, 0.852, 23.015], [8.424, 1.337, 20.187], [5.131, 7.854, 22.814], [3.878, 7.858, 24.398], [3.881, 4.357, 24.403], [3.079, 1.084, 20.821], [1.981, 9.63, 21.032], [6.161, 4.543, 18.661], [1.295, 6.11, 23.295], [10.424, 6.098, 19.028], [2.018, 6.527, 18.635], [6.545, 6.104, 23.3], [7.658, 7.856, 23.013], [5.13, 4.355, 22.818], [10.382, 0.856, 22.816], [7.021, 9.41, 21.192], [10.427, 6.109, 24.768], [2.265, 4.314, 20.717], [5.972, 9.104, 17.472], [3.88, 3.022, 20.481], [2.408, 7.86, 23.007], [2.41, 0.859, 23.01], [9.517, 10.101, 20.583], [6.544, 2.602, 23.302], [10.238, 8.29, 16.284], [1.292, 9.609, 23.296], [9.483, 2.878, 20.787], [1.002, 2.517, 18.035], [10.422, 9.609, 24.771], [1.295, 2.608, 23.298], [2.733, 2.608, 24.827], [6.74, 5.758, 21.217], [1.74, 7.692, 16.349], [9.896, 6.646, 17.266], [10.475, 8.071, 19.575], [5.169, 9.604, 24.769], [9.132, 4.353, 24.399], [5.175, 2.604, 24.775], [5.177, 6.108, 24.774], [7.98, 9.605, 24.834], [2.409, 4.358, 23.012], [4.563, 8.069, 20.146], [8.5, 4.471, 21.109], [10.381, 4.354, 22.813], [0.617, 10.041, 19.201], [10.255, 8.562, 12.871], [0.998, 4.191, 19.092], [7.335, 1.089, 16.797], [1.125, 2.066, 14.482], [6.914, 6.914, 16.657], [7.511, 4.054, 18.066], [9.984, 8.13, 14.306], [1.28, 8.582, 12.683], [8.618, 4.828, 18.891], [6.854, 2.91, 21.123], [10.21, 2.46, 15.049], [7.582, 3.985, 16.584], [3.984, 7.199, 17.249], [4.371, 4.346, 15.878], [9.848, 10.062, 12.725], [4.055, 2.887, 16.145], [2.582, 7.586, 17.607], [5.188, 2.039, 16.666], [4.995, 6.565, 15.311], [8.303, 9.01, 16.697], [3.704, 2.205, 14.727], [0.01, 3.219, 16.341], [2.767, 2.754, 16.994], [7.705, 2.601, 18.58], [9.326, 1.279, 15.304], [7.216, 8.174, 17.422]]}, "structure_after_r2SCAN": {"cell_angstrom": [10.5, 10.5, 30.0], "elements": "Si Si O O O O Si Si O Si Si Si O O Si O O O O O Si Si Si O Si Si O O Si Si O Si O O O O O Si Si O O O O O O O O O O O Si O Si O O O Si O O O Si O O O O O O O O Si Si O O O O O Hf Hf Hf O O O Hf O O O O O Hf O Hf O Hf O O O O Hf O O Hf O Hf Hf Hf O O Hf Hf O Hf O O O O O Hf O O O O O Hf Hf Hf O Hf O Hf O O O O O O Hf O O O O O Hf O Hf P O La O O P O O O O P O O O O P P O La O O O O O O P", "tags": "11101110100010000010101010011111000100001110011001001010010111100110010111211111121212222121212112221222111211222212111221212112221111222222112111111111111111111111111111", "positions_angstrom": [[1.527, 1.74, 11.171], [8.039, 1.09, 9.126], [1.845, 5.684, 9.482], [2.651, 1.291, 7.162], [3.773, 8.196, 13.794], [7.415, 9.514, 12.09], [2.858, 8.138, 12.502], [8.625, 1.405, 6.053], [7.45, 6.592, 12.724], [2.862, 2.906, 7.092], [1.826, 6.92, 8.445], [10.411, 3.842, 6.003], [2.62, 6.573, 12.11], [6.499, 3.457, 7.326], [7.624, 4.631, 7.37], [4.256, 3.054, 6.171], [7.015, 5.874, 6.546], [8.949, 10.359, 5.63], [5.856, 7.38, 11.24], [7.37, 8.236, 5.504], [8.532, 0.171, 11.856], [3.783, 0.12, 7.2], [2.498, 4.256, 9.822], [3.461, 9.398, 6.168], [7.537, 7.914, 11.604], [7.291, 8.768, 8.711], [8.755, 1.414, 7.696], [9.606, 3.515, 13.77], [9.304, 2.771, 12.319], [7.613, 3.968, 10.214], [8.152, 1.619, 12.514], [3.385, 5.205, 12.386], [2.096, 7.242, 5.299], [6.136, 8.044, 7.82], [7.091, 1.838, 5.566], [2.479, 4.267, 13.351], [9.135, 4.276, 6.916], [0.604, 6.722, 5.787], [6.324, 7.329, 6.357], [3.176, 3.6, 8.551], [2.624, 1.799, 12.398], [9.414, 7.829, 11.925], [7.324, 2.438, 9.71], [7.843, 4.937, 8.934], [9.776, 2.42, 5.421], [7.843, 8.002, 9.999], [1.667, 8.374, 9.211], [1.421, 3.504, 6.586], [3.222, 7.095, 7.622], [8.904, 3.866, 11.216], [3.409, 7.758, 6.144], [8.639, 8.682, 7.751], [6.123, 5.967, 11.971], [4.869, 7.239, 5.635], [3.309, 8.997, 11.185], [10.0, 7.893, 5.522], [8.78, 8.806, 6.103], [1.788, 0.415, 10.273], [7.026, 10.352, 8.958], [6.438, 4.627, 11.108], [2.477, 2.692, 13.739], [4.893, 5.507, 12.986], [1.484, 3.107, 10.306], [5.224, 0.85, 6.975], [3.758, 9.966, 8.661], [0.119, 1.94, 11.935], [3.609, 4.456, 10.977], [0.204, 5.249, 5.166], [0.657, 6.54, 7.404], [2.641, 9.562, 9.817], [5.748, 2.313, 6.454], [8.988, 0.509, 10.321], [1.291, 6.905, 21.119], [3.7, 6.456, 20.536], [7.893, 3.427, 24.791], [7.518, 8.74, 18.944], [5.715, 10.283, 19.55], [5.284, 5.242, 20.5], [2.66, 8.469, 20.421], [1.912, 1.844, 19.086], [2.445, 9.572, 18.507], [2.643, 6.932, 24.785], [8.627, 9.023, 20.8], [10.334, 3.43, 24.734], [7.271, 1.004, 18.875], [7.895, 6.926, 24.786], [2.636, 10.431, 24.789], [10.288, 8.683, 22.778], [9.039, 8.679, 24.364], [9.889, 2.073, 18.73], [6.452, 10.427, 23.264], [0.209, 10.555, 17.289], [9.04, 1.676, 24.366], [9.201, 7.042, 20.776], [7.565, 5.174, 22.975], [1.488, 3.339, 21.259], [4.573, 1.257, 19.934], [3.786, 1.678, 24.364], [5.038, 1.677, 22.78], [7.568, 1.675, 22.978], [8.302, 2.106, 20.208], [5.039, 8.676, 22.777], [3.786, 8.68, 24.361], [3.789, 5.179, 24.366], [2.978, 1.885, 20.79], [1.895, 10.431, 21.0], [6.056, 5.309, 18.633], [1.203, 6.932, 23.258], [10.347, 6.867, 19.036], [1.916, 7.297, 18.584], [6.453, 6.926, 23.263], [7.566, 8.678, 22.976], [5.038, 5.177, 22.781], [10.29, 1.678, 22.778], [6.925, 10.238, 21.17], [10.335, 6.931, 24.731], [2.167, 5.11, 20.656], [5.856, 9.853, 17.481], [3.782, 3.83, 20.432], [2.316, 8.682, 22.97], [2.318, 1.681, 22.973], [9.413, 10.874, 20.595], [6.452, 3.424, 23.264], [10.114, 9.024, 16.259], [1.2, 10.432, 23.259], [9.38, 3.642, 20.784], [0.871, 3.223, 18.013], [10.33, 10.432, 24.734], [1.203, 3.43, 23.261], [2.641, 3.431, 24.79], [6.64, 6.57, 21.181], [1.619, 8.489, 16.311], [9.792, 7.443, 17.294], [10.397, 8.838, 19.606], [5.077, 10.427, 24.732], [9.04, 5.176, 24.362], [5.083, 3.427, 24.738], [5.085, 6.931, 24.737], [7.888, 10.427, 24.797], [2.317, 5.18, 22.975], [4.47, 8.878, 20.14], [8.4, 5.244, 21.073], [10.289, 5.176, 22.776], [0.501, 10.796, 19.2], [10.238, 8.653, 12.885], [0.908, 4.946, 19.012], [7.294, 1.775, 16.8], [1.107, 2.239, 14.52], [6.778, 7.623, 16.725], [7.403, 4.802, 18.046], [9.931, 8.382, 14.346], [1.256, 8.606, 12.687], [8.521, 5.578, 18.855], [6.75, 3.72, 21.099], [10.187, 2.698, 14.991], [7.447, 4.741, 16.56], [3.866, 7.882, 17.139], [4.254, 4.744, 15.764], [9.878, 10.148, 12.639], [3.942, 3.311, 16.145], [2.493, 8.34, 17.538], [5.076, 2.57, 16.799], [4.991, 6.907, 15.358], [8.156, 9.71, 16.646], [3.68, 2.467, 14.795], [-0.112, 3.587, 16.211], [2.617, 3.287, 16.925], [7.6, 3.358, 18.57], [9.283, 1.54, 15.272], [7.085, 8.91, 17.433]]}, "run_times": ["melt and quench of 2 cells with the learned potential PET-MAD, 64 runs (170 atoms): 2,454 to 5,757 s each on 4 vCPUs (AMD EPYC, Intel Xeon).", "r²SCAN relaxation, 128 runs (170 atoms): 108 to 1,222 s each on 16 vCPUs (AMD EPYC, Intel Xeon).", "HSE06 single point, 4 runs (170 atoms): 408 to 921 s each on 16 vCPUs (AMD EPYC, Intel Xeon)."]}